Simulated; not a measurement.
{"material": "amorphous Ge₃₅Te₆₅", "family": "selector and phase-change alloys", "design": {"base": "Te", "second": "Ge", "second_percent": 35, "third": null, "third_percent": 0, "fourth": null, "fourth_percent": 0}, "nominal_atomic_percent": {"Ge": 35.0, "Te": 65.0}, "method": "One cell of this glass, which learned potentials quenched from the melt and DFT then relaxed. One cell's values scatter about the glass's. The melts were cooled under a load, which was chosen to bring six trial glasses near their measured densities. So fast a quench leaves more disorder than a real glass has, and the composition may really crystallise or unmix. VASP then calculated the cells in r²SCAN+rVV10 at one k-point, without spin. A cell counts as relaxed if no force is over 0.15 eV/Å. A learned potential proposes how the ions follow a strain or a field, and directions in which it slides are pinned. That can leave one cell's modulus a fifth too high. The moduli are Voigt's averages, an upper bound. Neighbours are counted within 0.4 Å of the sum of their covalent radii but not across four-membered rings, and their means are over the atoms. The mean bond length averages each kind of bond's median. The formation energy is from the elements' crystals and molecules, whose runs had their own cutoff and k-meshes, with no correction. The electrons' responses are plain r²SCAN's. The spectrum is of independent electrons on a finer mesh, with the empty bands raised by HSE06's shift. Tauc's line is fitted where α is 100,000 to 400,000 per cm. The index is at 1550 nm, from that spectrum alone. The index leaves out the defects' absorption, below the Tauc gap or under 0.25 eV in r²SCAN. A nearly gapless cell's index can be a fifth from the others'.", "check_against_measurements": {"summary": "Against measurements on chalcogenide films and glasses, this method's mean error, and its root-mean-square error in a change, were: density 3% low and 4% (32 cases, and 1 with no value); Young's modulus 14% low and 20% (32 cases); index 7% high and 11% (18 cases); dielectric constant κ 4% high and 24% (8 cases, and 2 with no value); Tauc gap 22% low and 29% (27 cases). Over amorphous materials of all sorts, they were 1% high and 2% for 50 bond lengths, and 1% high and 13% for 53 coordination numbers. Between like materials the Tauc gap did no better than predicting no change. There were too few cases to judge dielectric constant κ. No formation energy or thermal conductivity was compared.", "properties": {"density": {"bar": "met", "least_change_taken_as_resolved": "10%"}, "Young's modulus": {"bar": "missed, with an error in a change of 20%, against a bar of 13% and 44% for predicting no change", "least_change_taken_as_resolved": "22%"}, "refractive index": {"bar": "missed, with an error in a change of 11%, against a bar of 3.5% and 22% for predicting no change", "least_change_taken_as_resolved": "13%"}, "mean bond length": {"bar": "missed, with an error in a change of 2.7% among films, against a bar of 2% and 22% for predicting no change", "least_change_taken_as_resolved": "4%"}, "mean coordination number": {"bar": "missed, with an error in a change of 13% (15% among films), against a bar of 10% and 69% for predicting no change", "least_change_taken_as_resolved": "17%"}}, "failed": {"Tauc gap, between like materials": "an error in a change of 29%, against a bar of 9% and 24% for predicting no change"}}, "atoms_in_the_cell": {"Ge": 35, "Te": 65}, "density_g_per_cm3": 5.392, "youngs_modulus_gpa": 24.764, "mean_coordination": 2.7, "mean_bond_length_angstrom": 2.662, "formation_energy_ev_per_atom": 0.05, "bulk_modulus_gpa": 19.152, "shear_modulus_gpa": 9.64, "failures": [], "structure_from_the_learned_potential": {"cubic_cell_side_angstrom": 14.866, "positions_angstrom": {"Ge": [[7.195, 3.787, 3.716], [4.972, 10.108, 0.099], [9.998, 8.722, 0.305], [0.754, 3.562, 2.706], [6.245, 12.176, 11.757], [4.108, 8.78, 8.556], [4.472, 5.612, 10.262], [10.042, 4.522, 5.819], [9.057, 13.053, 9.394], [14.6, 7.954, 9.745], [12.434, 8.493, 3.048], [13.798, 2.817, 5.653], [3.144, 8.338, 12.559], [0.691, 7.614, 6.287], [6.127, 8.033, 2.561], [8.945, 6.668, 5.068], [5.466, 0.517, 2.328], [5.697, 14.082, 5.938], [12.309, 13.782, 11.577], [6.65, 11.702, 1.107], [2.707, 9.889, 1.219], [11.003, 7.201, 11.733], [14.622, 5.345, 12.091], [1.969, 2.998, 14.463], [5.092, 6.251, 5.89], [5.657, 0.724, 13.444], [2.357, 8.504, 3.374], [0.523, 14.557, 7.368], [7.019, 12.737, 4.442], [8.023, 5.791, 9.183], [13.428, 0.785, 1.84], [12.621, 13.847, 4.995], [9.257, 13.843, 7.082], [11.861, 5.088, 8.902], [9.556, 10.426, 12.006]], "Te": [[11.478, 10.486, 13.982], [1.864, 12.13, 2.264], [4.203, 2.91, 13.031], [4.475, 14.011, 0.307], [9.558, 2.684, 4.02], [7.379, 0.803, 7.068], [5.482, 14.56, 11.033], [5.878, 3.458, 10.036], [14.771, 7.269, 3.616], [11.981, 1.602, 14.564], [1.072, 8.95, 14.34], [11.243, 11.827, 10.164], [3.298, 6.217, 7.89], [14.581, 1.844, 8.677], [9.138, 11.757, 5.539], [1.408, 5.259, 0.799], [1.959, 9.349, 10.221], [5.548, 7.574, 14.734], [7.258, 11.119, 9.567], [11.421, 1.127, 10.552], [11.629, 6.898, 1.178], [0.06, 2.636, 12.538], [8.056, 6.046, 2.647], [8.193, 12.294, 13.439], [14.784, 13.025, 11.247], [13.575, 8.951, 7.615], [10.325, 7.462, 9.207], [13.223, 8.666, 11.885], [12.482, 5.354, 6.148], [9.483, 3.54, 8.168], [8.714, 4.111, 11.359], [4.023, 11.236, 12.753], [8.745, 0.334, 10.847], [8.16, 1.339, 14.156], [2.566, 5.67, 12.16], [0.964, 14.121, 13.534], [7.875, 14.492, 2.691], [2.325, 9.715, 5.664], [5.833, 7.8, 10.589], [8.432, 9.764, 2.112], [6.062, 3.863, 6.067], [5.594, 3.1, 1.774], [4.226, 12.859, 7.705], [11.581, 4.693, 12.056], [14.741, 12.112, 7.902], [0.112, 0.123, 4.786], [11.287, 14.293, 2.863], [14.515, 12.592, 0.642], [2.992, 0.438, 7.767], [7.816, 4.055, 14.067], [12.306, 11.032, 2.559], [10.754, 8.516, 5.138], [1.389, 3.886, 5.192], [8.724, 7.594, 13.189], [5.283, 11.123, 3.5], [11.573, 13.763, 14.106], [3.977, 0.469, 4.448], [7.012, 8.004, 6.285], [13.418, 11.387, 5.258], [1.752, 1.355, 1.617], [14.798, 5.374, 9.386], [11.571, 0.177, 7.048], [1.953, 1.932, 10.524], [13.018, 3.313, 2.951], [3.842, 6.267, 3.548]]}}, "structure_relaxed_by_dft": {"cubic_cell_side_angstrom": 14.943, "positions_angstrom": {"Ge": [[7.168, 3.82, 3.744], [4.99, 10.115, 0.115], [9.965, 8.719, 0.286], [0.617, 3.57, 2.699], [6.361, 12.308, 11.844], [4.072, 8.837, 8.536], [4.515, 5.691, 10.162], [9.903, 4.498, 6.03], [9.251, 13.227, 9.454], [14.611, 8.132, 9.841], [12.413, 8.559, 3.084], [13.84, 2.644, 5.634], [3.141, 8.451, 12.555], [0.664, 7.639, 6.263], [6.318, 8.131, 2.655], [8.931, 6.692, 5.174], [5.451, 0.519, 2.336], [5.67, 14.136, 5.979], [12.668, 13.905, 11.362], [6.619, 11.756, 1.146], [2.643, 9.863, 1.088], [10.991, 7.473, 11.872], [14.887, 5.48, 12.168], [1.928, 3.11, 14.483], [5.009, 6.34, 5.855], [5.618, 0.682, 13.546], [2.313, 8.517, 3.297], [0.475, 14.587, 7.407], [7.003, 12.824, 4.462], [8.189, 5.395, 9.899], [13.517, 0.716, 1.814], [12.689, 13.904, 4.907], [9.313, 13.953, 7.11], [11.949, 4.799, 9.078], [9.655, 10.531, 12.072]], "Te": [[11.491, 10.569, 14.176], [1.828, 12.117, 2.163], [4.21, 2.904, 13.079], [4.385, 14.075, 0.332], [9.444, 2.6, 4.252], [7.319, 0.719, 7.237], [5.548, 14.674, 11.123], [5.888, 3.541, 9.98], [14.794, 7.275, 3.585], [12.156, 1.641, 14.623], [0.993, 9.004, 14.24], [11.384, 11.891, 10.196], [3.175, 6.279, 7.857], [14.67, 1.884, 8.717], [9.111, 11.838, 5.6], [1.202, 5.332, 0.814], [1.958, 9.47, 10.235], [5.757, 7.591, 14.848], [7.411, 11.32, 9.639], [11.711, 1.182, 10.354], [11.667, 6.933, 1.189], [0.043, 2.741, 12.522], [8.202, 6.029, 2.705], [8.295, 12.34, 13.557], [0.178, 13.04, 11.083], [13.652, 9.025, 7.609], [10.565, 7.167, 9.297], [13.209, 8.968, 11.945], [12.435, 5.141, 6.386], [9.364, 3.428, 8.348], [9.533, 3.888, 11.989], [4.163, 11.249, 12.782], [9.083, 0.392, 10.976], [8.128, 1.162, 14.372], [2.718, 5.728, 12.187], [1.069, 14.249, 13.44], [7.864, 14.563, 2.688], [2.288, 9.739, 5.62], [5.883, 7.858, 10.491], [8.483, 9.846, 2.139], [6.102, 3.993, 6.122], [5.589, 3.122, 1.761], [4.139, 12.847, 7.662], [11.936, 5.139, 12.72], [14.681, 12.138, 7.924], [0.147, 0.027, 4.778], [11.362, 14.199, 2.719], [14.638, 12.799, 0.457], [2.957, 0.38, 7.83], [7.926, 3.892, 14.343], [12.242, 11.121, 2.51], [10.817, 8.491, 5.249], [1.307, 3.863, 5.177], [8.513, 7.715, 13.276], [5.292, 11.147, 3.54], [11.845, 13.923, 13.88], [4.042, 0.633, 4.525], [6.916, 8.143, 6.125], [13.214, 11.401, 5.276], [1.684, 1.446, 1.526], [14.871, 5.558, 9.455], [11.556, 0.346, 6.788], [1.954, 1.99, 10.544], [12.974, 3.247, 3.01], [3.767, 6.262, 3.514]]}}, "run_times": ["melt and quench on a learned NEP in LAMMPS, and an anneal on PET-MAD-S 1.6, 6 runs (100 atoms): 810 to 1,390 s each on 4 vCPUs (AMD EPYC, Intel Xeon).", "r²SCAN+rVV10 relaxation in VASP, 6 runs (100 atoms): 586 to 3,121 s each on 16 vCPUs (AMD EPYC, Intel Xeon).", "r²SCAN response to a field in VASP, 3 runs (100 atoms): 1,587 to 6,678 s each on 16 vCPUs (AMD EPYC, Intel Xeon).", "r²SCAN+rVV10 force constants in VASP, 3 runs (100 atoms): 569 to 1,177 s each on 16 vCPUs (AMD EPYC, Intel Xeon).", "r²SCAN+rVV10 elastic constants in VASP, 6 runs (100 atoms): 760 to 1,649 s each on 16 vCPUs (AMD EPYC, Intel Xeon).", "HSE06 levels in VASP, 4 runs (100 atoms): 173 to 236 s each on 16 vCPUs (AMD EPYC, Intel Xeon).", "r²SCAN optical spectrum in VASP, 4 runs (100 atoms): 423 to 481 s each on 16 vCPUs (AMD EPYC, Intel Xeon).", "r²SCAN response to a field in VASP, with no result: 64 s on 16 vCPUs (Intel Xeon)."]}